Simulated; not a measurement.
{"formula": "BaSrNBr", "space_group": "R3m", "property": "band gap", "method": {"name": "HSE06, without phonons or spin–orbit coupling, but for the values that name the coupling", "program": "dft", "known_error": "In our tests on 150 semiconductors to which it gave 1 to 4 eV, HSE06 missed the measured gap by 0.3 eV on average, and was up to about 1 eV too narrow in ionic ones."}, "notes": ["HSE06's band edges were sought on its k-mesh, at points where the ground state's bands lie at or near their edges, and where its own levels pointed to a narrower gap. So a place that symmetry doesn't fix is usually taken from those bands, and is only rough.", "Coordinates of k are in the reciprocal axes of the conventional cell."], "values": {"band_gap_eV": 2.71, "gap_type": "indirect", "valence_top_at": "near k = (0.35, 0.29, 0.5)", "conduction_bottom_at": "zone-boundary point k = (0, 0.5, 1)", "least_direct_gap_eV": 2.76, "least_direct_gap_at": "zone-boundary point k = (0, 0.5, 1)", "band_gap_with_spin_orbit_eV": 2.69}, "structure": {"cell": {"a": 3.966, "c": 22.924}, "sites": [["Ba", "3a", 0, 0, 0], ["Sr", "3a", 0, 0, 0.2103], ["N", "3a", 0, 0, 0.6024], ["Br", "3a", 0, 0, 0.7793]], "relaxed_in": "r²SCAN+rVV10", "starting_structure": "a calculated one from the Alexandria database"}, "ground_state": {"method": "r²SCAN+rVV10", "program": "dft", "energy_above_hull_meV_per_atom": 0, "band_gap_eV": 2.05, "magnetic_order": "none"}, "notes_on_the_results": {"notes": ["The gap with spin–orbit coupling is HSE06's, less the 0.02 eV that the coupling takes from the gap in r²SCAN on this structure."]}, "run_times": {"this_property": ["HSE06 single point with band energies (4 atoms, 100 k-points, bands at 3 k-points): 6 s on 16 vCPUs (AMD EPYC).", "r²SCAN single point, 2 runs (4 atoms): 3 s (100 k-points) and 6 s (400 k-points) on 4 vCPUs (AMD EPYC).", "r²SCAN single point with band energies, 3 runs (4 atoms, 100 k-points): from 4 s (bands at 29 k-points) to 5 s (bands at 81 k-points) on 4 vCPUs (AMD EPYC), summing to 13 s.", "r²SCAN+SOC single point with band energies (4 atoms, 100 k-points, with a search for the band edges over many further k-points): 5 s on 16 vCPUs (AMD EPYC).", "Together these used 4.4 vCPU-minutes.", "Of these, the runs added for a study of the band edges with spin–orbit coupling (methods run: r²SCAN, r²SCAN+SOC) used 2.8 vCPU-minutes.", "A calculation may also rest on runs that weren't added for it."]}}